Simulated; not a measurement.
{"formula": "Na4(AsO4)(OH)", "space_group": "Pnma", "property": "electric field gradients and quadrupole couplings", "method": {"name": "r²SCAN", "program": "dft", "known_error": "In our tests on 74 crystals, 83 quadrupole couplings of various elements lay typically 10% from the measured ones, and within 25% four times in five, though small ones can be far off."}, "notes": ["The gradients are for atoms at rest. Vzz is the tensor's principal value of largest size. A coupling is the size of eQVzz/h, for the isotope's tabulated quadrupole moment Q (Stone, IAEA, INDC(NDS)-0833, 2021). A site's number counts its element's sites in the structure's order.", "Our tests had no ²H. Where water or a CH₃, NH₃ or NH₄ group turns, a measured coupling is an average, and can be far smaller.", "The remaining notes are on the crystal's structure and ground state.", "The gap in r²SCAN is typically 20 to 30% too narrow, by our tests."], "caution": "Some of these results are doubtful; see the notes after them.", "values": {"sites": {"Na1": {"Vzz_1e21_V_per_m2": 1.27, "asymmetry": 0.82, "isotope": "23Na", "quadrupole_coupling_size_MHz": 3.19, "highest_NQR_line_MHz": 1.76}, "Na2": {"Vzz_1e21_V_per_m2": 0.84, "asymmetry": 0.01, "isotope": "23Na", "quadrupole_coupling_size_MHz": 2.11, "highest_NQR_line_MHz": 1.05}, "Na3": {"Vzz_1e21_V_per_m2": 1.3, "asymmetry": 0.46, "isotope": "23Na", "quadrupole_coupling_size_MHz": 3.28, "highest_NQR_line_MHz": 1.7}, "H": {"Vzz_1e21_V_per_m2": 4.56, "asymmetry": 0.0, "isotope": "2H", "quadrupole_coupling_size_MHz": 0.315, "highest_NQR_line_MHz": 0.237}, "As": {"Vzz_1e21_V_per_m2": 2.45, "asymmetry": 0.31, "Vzz_axis": "towards a neighbouring O", "isotope": "75As", "quadrupole_coupling_size_MHz": 18.4, "highest_NQR_line_MHz": 9.34}, "O1": {"Vzz_1e21_V_per_m2": 11.6, "asymmetry": 0.04, "isotope": "17O", "quadrupole_coupling_size_MHz": 7.16, "highest_NQR_line_MHz": 2.15}, "O2": {"Vzz_1e21_V_per_m2": 12.2, "asymmetry": 0.0, "isotope": "17O", "quadrupole_coupling_size_MHz": 7.53, "highest_NQR_line_MHz": 2.26}, "O3": {"Vzz_1e21_V_per_m2": 14.8, "asymmetry": 0.06, "isotope": "17O", "quadrupole_coupling_size_MHz": 9.14, "highest_NQR_line_MHz": 2.74}, "O4": {"Vzz_1e21_V_per_m2": 12.0, "asymmetry": 0.11, "isotope": "17O", "quadrupole_coupling_size_MHz": 7.43, "highest_NQR_line_MHz": 2.23}}}, "structure": {"cell": {"a": 8.899, "b": 7.38, "c": 8.23}, "sites": [["Na", "4a", 0, 0, 0], ["Na", "4c", 0.1285, 0.25, 0.2609], ["Na", "8d", 0.1281, 0.5147, 0.6526], ["H", "4c", 0.3353, 0.25, 0.4518], ["As", "4c", 0.3618, 0.25, 0.8516], ["O", "4c", 0.0155, 0.25, 0.5233], ["O", "4c", 0.2073, 0.25, 0.9715], ["O", "4c", 0.3838, 0.25, 0.3472], ["O", "8d", 0.1297, 0.5622, 0.2349]], "relaxed_in": "r²SCAN", "starting_structure": "a calculated one from the Materials Project"}, "ground_state": {"method": "r²SCAN", "program": "dft", "energy_above_hull_meV_per_atom": 0, "magnetic_order": "none"}, "notes_on_the_results": {"notes": ["By Löwdin's projections, As's p orbital along the axis of Vzz holds 0.70 electrons, and the two across it 0.70 each on average. These counts move charge from anions to cations, so they compare only between sites with like neighbours, and to about 0.03 electron. In our tests an imbalance of under 0.2 electron followed the gradient poorly.", "Where the asymmetry is near 1, Vzz's sign and axis say little."]}, "run_times": {"this_property": ["r²SCAN single point with electric field gradients (44 atoms, 72 k-points): 15 s on 16 vCPUs (AMD EPYC).", "r²SCAN single point (44 atoms, 72 k-points): 20 s on 16 vCPUs (AMD EPYC).", "Together these used 9.3 vCPU-minutes."]}}